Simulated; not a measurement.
{"formula": "Ba2ZnIn7", "space_group": "P-4m2", "property": "relaxed structure and formation energy", "method": {"name": "r²SCAN", "program": "dft", "known_error": "On alloys and other crystals with few anions or none in our tests, it missed measured formation enthalpies by 0.05 eV per atom and volumes by 1.5% on average. Its competing phases and elements may have used any of our builds. Put on one zero, their energies agreed within 0.13 meV per atom in nine of ten, but about one magnetic run in fifty ended in another state."}, "notes": ["A learned potential took the relaxation's first steps, and DFT finished it. No distortion of lower symmetry was looked for, except any that an order of spins or orbitals brings, so the crystal may be unstable against one.", "The hull is built from a list of measured and predicted phases of these elements, in the same method. Most of those were relaxed by a learned potential and then loosely by DFT, which in a few left the potential's cell as it was.", "The states at the Fermi level are averaged over about 0.1 eV.", "A label such as In1 counts that element's sites, in the structure's order.", "The formation energy is relative to bcc Ba, hcp Zn and tetragonal In.", "Our list of phases has no other structure of this formula, so none was compared."], "structure": {"cell": {"a": 4.92, "c": 12.024}, "sites": [["Ba", "2g", 0, 0.5, 0.2432], ["Zn", "1a", 0, 0, 0], ["In", "1b", 0.5, 0.5, 0], ["In", "1c", 0.5, 0.5, 0.5], ["In", "1d", 0, 0, 0.5], ["In", "2g", 0, 0.5, 0.6383], ["In", "2g", 0, 0.5, 0.8749]], "relaxed_in": "r²SCAN", "before_relaxation": {"source": "a calculated one from the Alexandria database", "space_group": "P-4m2", "cell": {"a": 4.971, "c": 12.161}, "sites": [["Ba", "2g", 0, 0.5, 0.2412], ["Zn", "1a", 0, 0, 0], ["In", "1b", 0.5, 0.5, 0], ["In", "1c", 0.5, 0.5, 0.5], ["In", "1d", 0, 0, 0.5], ["In", "2g", 0, 0.5, 0.6395], ["In", "2g", 0, 0.5, 0.876]]}}, "values": {"formation_energy_eV_per_atom": -0.476, "energy_above_hull_meV_per_atom": 20, "cohesive_energy_eV_per_atom": 2.71, "band_gap_eV": 0.0, "states_at_fermi_level_per_eV_per_atom": 0.31, "unenhanced_sommerfeld_coefficient_mJ_per_K2_per_mol_of_atoms": 0.74, "density_g_per_cm3": 6.53, "volume_Å3_per_atom": 29.11, "magnetic_order": "none", "dimensions_of_bonding": 3, "is_polar": false, "nearest_neighbours_Å": {"In–In": 2.85, "Zn–In": 2.88, "Ba–In": 3.76}, "neighbours": {"Ba": "14 In (8 at 3.76, 2 at 3.82 and 4 at 3.95 Å) and 2 Zn at 3.82 Å", "Zn": "8 In (4 at 2.88 and 4 at 3.48 Å) and 4 Ba at 3.82 Å [distorted cuboctahedron]", "In1": "4 In at 2.88 Å, 4 Zn at 3.48 Å and 4 Ba at 3.82 Å", "In2 and In3": "8 In (4 at 2.97 and 4 at 3.48 Å) and 4 Ba at 3.95 Å [distorted cuboctahedron]", "In4": "5 In (1 at 2.85 and 4 at 2.97 Å) and 4 Ba at 3.76 Å", "In5": "3 In (1 at 2.85 and 2 at 2.88 Å), 2 Zn at 2.88 Å and 4 Ba at 3.76 Å"}, "lowest_mixture_of_other_formulas": [{"formula": "BaIn4", "space_group": "I4/mmm", "share_of_atoms": 0.5, "formation_energy_eV_per_atom": -0.513, "structure_is_from": "the Materials Project"}, {"formula": "BaZnIn3", "space_group": "I4mm", "share_of_atoms": 0.5, "formation_energy_eV_per_atom": -0.479, "structure_is_from": "the Materials Project"}], "energy_above_that_mixture_meV_per_atom": 20}, "notes_on_the_results": {"notes": ["The relaxed crystal is itself among the listed phases, one from Alexandria.", "No moments survive from a start with parallel spins."]}, "run_times": {"relaxation_and_ground_state": ["The learned potential PET-MAD, first guess at the structure, which DFT may not use (10 atoms): 13 s on 4 vCPUs (Intel Xeon).", "r²SCAN single point, 4 runs (10 atoms): from 12 s (100 k-points, light settings) to 27 s (294 k-points) on 4 vCPUs (AMD EPYC), summing to 79 s.", "r²SCAN relaxation, 2 runs (10 atoms, 5 steps): 13 s (128 k-points) and 17 s (294 k-points) on 16 vCPUs (AMD EPYC).", "r²SCAN single point with band energies (10 atoms, 144 k-points, bands at 102 k-points): 19 s on 16 vCPUs (AMD EPYC).", "Together these used 19 vCPU-minutes."]}}